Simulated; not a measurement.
{"material": "amorphous Ge₃₀Te₅₇Se₁₃", "nominal_atomic_percent": {"Ge": 30.0, "Se": 13.0, "Te": 57.0}, "how_its_cells_were_made": "A learned potential (a NEP) cooled 6 melts of about 100 atoms (starting temperature 1200 K) at 0.7 K/ps, under 0.3 GPa, and another, PET-MAD, annealed them. VASP, in r²SCAN+rVV10 without spin, then relaxed each glass's atoms and volume at 0 K. The melts were cooled under a load, which was chosen to bring six trial glasses near their measured densities. So fast a quench leaves more disorder than a real glass has, and the composition may really crystallise or unmix.", "cell": "Number 4 of 6. One cell's values scatter about the glass's.", "atoms_in_the_cell": {"Ge": 30, "Se": 13, "Te": 57}, "structure": {"method": "A learned potential's quench, last relaxed in r²SCAN+rVV10 by our DFT code.", "cubic_cell_side_angstrom": 14.98, "positions_angstrom": {"Ge": [[12.92, 4.79, 3.78], [3.52, 0.16, 6.47], [12.25, 11.27, 12.53], [11.13, 12.44, 2.84], [13.93, 1.43, 2.59], [1.8, 2.42, 9.58], [7.36, 5.71, 8.28], [5.96, 2.55, 12.55], [11.75, 14.14, 9.23], [3.15, 4.94, 12.97], [14.15, 7.95, 1.43], [13.12, 1.77, 10.46], [1.89, 12.77, 8.12], [6.35, 6.38, 14.77], [1.95, 9.69, 2.14], [6.56, 4.52, 4.09], [5.84, 0.83, 4.2], [9.47, 3.45, 11.34], [3.43, 10.96, 11.28], [8.89, 12.91, 13.35], [14.5, 5.23, 7.02], [10.05, 7.9, 8.32], [2.56, 9.24, 8.27], [4.16, 0.84, 0.49], [10.53, 0.43, 1.68], [7.67, 13.59, 1.48], [7.38, 7.78, 2.43], [7.47, 9.45, 10.47], [14.19, 11.06, 9.7], [7.06, 2.24, 8.85]], "Se": [[1.74, 13.71, 5.88], [7.4, 4.42, 10.32], [9.6, 5.68, 7.57], [2.76, 10.38, 4.3], [12.45, 4.34, 6.07], [2.46, 8.8, 10.56], [12.11, 11.85, 8.76], [7.72, 11.65, 0.22], [13.35, 0.7, 8.35], [5.01, 0.37, 13.32], [8.22, 7.81, 0.18], [11.69, 13.38, 0.78], [0.29, 2.13, 11.41]], "Te": [[12.39, 0.75, 4.62], [12.6, 7.36, 14.38], [13.69, 9.23, 11.47], [13.97, 6.66, 9.15], [5.14, 14.04, 2.29], [12.46, 8.33, 7.43], [8.96, 13.61, 3.78], [9.55, 14.45, 7.81], [3.61, 2.1, 4.72], [5.97, 9.81, 12.56], [7.96, 11.83, 9.47], [4.99, 6.81, 1.99], [9.7, 8.15, 10.89], [1.67, 7.2, 1.46], [14.68, 12.37, 13.4], [12.38, 2.28, 0.57], [5.94, 14.16, 6.21], [8.43, 9.4, 6.87], [8.13, 1.16, 11.37], [5.84, 4.28, 6.81], [0.82, 6.91, 5.4], [3.03, 6.93, 7.12], [7.94, 2.19, 3.67], [0.88, 2.97, 7.18], [8.51, 0.37, 14.71], [14.45, 10.53, 1.87], [4.82, 9.0, 4.88], [7.41, 3.94, 14.88], [10.89, 4.1, 2.26], [3.4, 0.31, 9.08], [11.85, 14.89, 11.77], [0.2, 3.63, 3.22], [4.53, 3.22, 1.39], [10.68, 9.88, 2.97], [6.97, 10.13, 3.52], [1.89, 3.86, 0.08], [13.0, 7.36, 3.74], [0.57, 14.37, 2.22], [10.7, 10.56, 5.7], [4.2, 11.31, 8.28], [1.48, 10.11, 13.53], [14.31, 4.73, 13.82], [11.84, 4.09, 10.38], [6.72, 13.11, 11.6], [3.43, 10.87, 0.34], [13.03, 13.08, 4.59], [1.8, 14.91, 14.84], [9.76, 4.74, 13.55], [4.96, 7.05, 12.67], [0.98, 6.23, 12.18], [11.25, 9.84, 14.58], [0.71, 12.99, 10.68], [0.35, 10.42, 7.39], [6.13, 7.99, 8.7], [8.76, 6.16, 4.01], [9.53, 2.19, 7.68], [3.82, 3.61, 10.69]]}}, "density": {"method": "The volume that VASP's r²SCAN+rVV10 gave after the learned potential's quench.", "known_error": "It was about 4% under the measured density in 32 chalcogenide glasses and films.", "g_per_cm3": 5.18}, "thermal_conductivity": {"method": "Calculated by the harmonic theory of Allen and Feldman, in r²SCAN+rVV10 without spin, by our plane-wave PAW DFT code. That relaxed the cell's atoms again at its volume, to 0.003 eV/Å, and found its force constants by perturbation theory, at 300 eV and Γ. They were interpolated to 4×4×4 wavevectors, with the long-ranged forces of the Born charges. A mode's diffusivity sums its couplings to the others by the heat flux, and we gave that sum's delta function a Gaussian's standard deviation of 0.3 meV, which is four spacings of the lower half of the modes. The modes have Bose–Einstein statistics, and the structure is frozen at every temperature. Anharmonicity, the long free paths of sound waves, any electrons' heat and a film's interfaces are left out.", "known_error": "It usually reads low, and it failed its check on changes. For about 35 chalcogenide glasses and films at room temperature, it gave a median of about 0.75 of the measured value, and 0.6 to 1.15 for eight in ten. Most bulk selenides read about 0.7, as did Ge₂Sb₂Te₅, the best-measured film, while one laboratory's films and two Te-rich glasses mostly read high. It followed the changes among bulk Ge–Ga–Se glasses, but among like tellurides it did worse than assuming none. Other temperatures are unchecked, and many such glasses soften or crystallise below 600 K.", "at_300_k_w_per_m_k": 0.13, "along_x_y_and_z_at_300_k_w_per_m_k": [0.133, 0.129, 0.13], "by_temperature_w_per_m_k": {"100 K": 0.123, "150 K": 0.127, "200 K": 0.129, "250 K": 0.13, "300 K": 0.13, "400 K": 0.131, "500 K": 0.131, "600 K": 0.131}}, "dielectric_response": {"method": "Perturbation theory in r²SCAN+rVV10 by our DFT code, on one shifted k-point, with the ions' part from the harmonic modes at Γ. One soft mode can dominate that part in a cell.", "known_error": "These weren't checked against measurements, and defect levels in a quenched cell's gap can inflate them. In 99 chalcogenide cells the electronic constant was a median 6% above that of a method in VASP, and the static one 9%. In this cell, the program warned that the k-points may be too few for this response.", "electronic_dielectric_constant": 13.6, "static_dielectric_constant": 24.7, "mean_born_charges_e": {"Ge": 2.2, "Se": -1.7, "Te": -0.77}}, "run_times": ["r²SCAN+rVV10 relaxation, perturbation theory with a field and Allen–Feldman sums in our DFT code (100 atoms): 3,022 s on 16 vCPUs (AMD EPYC)."]}